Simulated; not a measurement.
{"film": "amorphous HfAl₂O₅", "guest": "Y", "charge": "+3", "method": "Plane-wave PAW DFT in our DFT code, at Γ, in fixed periodic cells with one added atom of the guest. Many starts were proposed by a learned potential, and r²SCAN found every structure here, with a cutoff of 330 eV, coarse grids and a held total spin. Energies are single points at those structures, with a free spin and the program's search for lower electronic states, in r²SCAN, r²SCAN+rVV10 and PBEsol at 570 eV, and in HSE06 and DD-PBE0 at 510 eV. (The cutoffs are smooth, and the program's warnings quote their upper ends, 10% higher.) Another method may prefer another site, spin or path than r²SCAN's. DD-PBE0 is PBE0 with 1/ε∞ of exact exchange, here 0.3. A full shell with a wide gap was tested for a magnetic state only in r²SCAN. There is no spin–orbit coupling, and no thermal or zero-point term. A cell's highest filled and lowest empty Kohn–Sham levels are given where they lie at the guest, shifted for its images, which can put them outside the gap.", "cells": "The film is modelled by 6 periodic cells, with no surface, which were chosen from 8 for a low energy and a wide gap. First the learned potential PET-MAD-S 1.6 quenched them from the melt at a median rate of about 70 K/ps, with springs to keep hot anions from pairing. r²SCAN, in an earlier build of our DFT code, then aged each by keeping whichever of over 100 local disturbances lowered it, and r²SCAN+rVV10 relaxed it to zero stress. This record uses 2 of them.", "check_against_measurements": "This film and charge haven't been checked. In the method's main check, which it missed, singly charged ions' barriers in SiO₂ and As₂Se₃ were about a quarter too low. Six looser comparisons were from 56% too low to 31% too high, and four disputed or doubtful measurements were missed by factors of 2 to 9.", "known_errors": "Cells' barriers scatter by a median 21% of their mean. A missed chain leaves a barrier too high, and a missed site too low. Searched twice as hard from another seed, 11 barriers under 2.8 eV moved by a mean of 7% (37% at worst). Higher ones are usually too high: 11 moved by a mean of 12% (39% at worst), mostly downwards. The RPA, at r²SCAN's structures, differed from 113 full shells' barriers by a mean of 4%, and VASP's r²SCAN from 14 barriers by 1%. In cells four times as large, 9 barriers at charge +1 moved by a mean of 1.4%, and 3 other saddles weren't found again. Real films have rarer and deeper traps, and other defects, than a few small cells do.", "film_alone": {"atoms_in_a_cell": {"Al": 28, "Hf": 14, "O": 70}, "density_g_per_cm3": 5.83, "r²SCAN_permittivity_at_Γ_as_a_median_of_three_cells": {"static": 13.56, "optical": 3.38}, "gap_at_Γ_eV": {"r²SCAN": 4.77, "r²SCAN+rVV10": 4.72, "PBEsol": 4.12, "HSE06": 5.89, "DD-PBE0": 7.15}}, "definitions": "A cell's barrier is the highest top on the lowest chain of hops found that takes the guest from its lowest site to a site at least 10 Å away, and counts from the lowest site. The search, in r²SCAN, pulled the guest from the low sites in many directions, ran elastic bands between some of them, converged the saddles that mattered, and relaxed to both sides of each. The other methods were run only at the first site and r²SCAN's one or two highest tops, so they can miss their own highest. It's that atom's own barrier, with no field and no other defect. The charge is the whole cell's, and the barrier has no correction for its images. The film's strain energy is that of its atoms as they stand, with the guest taken away, over the untouched film. Its lasting change compares the last site with the first, each emptied and relaxed. Two of the film's atoms count as bonded up to 0.33 Å over their covalent radii's sum, unless both are Si, Ge, B or P and they share two or more N, O or C neighbours. A bond is listed as broken or made only if their distance also changes by over 0.5 Å, and a metal's contacts with metals, Si or Ge aren't listed.", "this_charge's_mean_energy_over_the_stablest_at_mid-gap_eV": {"r²SCAN": 0.0, "HSE06": 0.0}, "mean_barrier_eV": {"r²SCAN": 3.87, "r²SCAN+rVV10": 3.88, "PBEsol": 3.57, "HSE06": 3.8, "DD-PBE0": 3.83}, "methods_spread_percent_of_r²SCAN's": 8, "methods_agree_on_the_cells'_order": true, "rates": {"about": "log₁₀ of the rate a second of such a move, from each method's mean barrier, with an assumed prefactor of 10¹³ a second, no field, and the film and the charge unchanged. An error of 0.2 eV is 1.5 powers of ten at 400 °C.", "100 °C": {"r²SCAN": -39.3, "r²SCAN+rVV10": -39.4, "PBEsol": -35.2, "HSE06": -38.3, "DD-PBE0": -38.7, "r²SCAN's_slowest_and_fastest_cells": [-44.4, -34.0]}, "400 °C": {"r²SCAN": -16.0, "r²SCAN+rVV10": -16.0, "PBEsol": -13.7, "HSE06": -15.5, "DD-PBE0": -15.7, "r²SCAN's_slowest_and_fastest_cells": [-18.8, -13.1]}}, "by_cell": {"cell 1": {"search": "6 paths that a learned potential proposed, 511 pulls and 19 bands met 132 sites and 51 converged saddles, in 17,915 force calls, of which the last 4,381 gained little or nothing.", "barrier_eV": {"r²SCAN": 3.48, "r²SCAN+rVV10": 3.52, "PBEsol": 3.18, "HSE06": 3.27, "DD-PBE0": 3.25}, "r²SCAN": {"lowest_site": {"film's_bonds_changed": {"broken": {"Al–O": 11, "Hf–O": 4}, "made": {"Al–O": 7, "Hf–O": 4}}, "neighbours_Å": "O 2.18, O 2.25, O 2.26, O 2.33, O 2.44, O 2.49, O 2.61", "guest's_Bader_charge_e": 2.28, "cell's_moment_μB": 0, "film's_strain_energy_eV": 3.45, "atoms_within_3.6_Å_of_the_guest_xyz": "O 1.78 -0.96 0.82; O 1.40 0.44 -1.70; O -1.41 0.22 1.74; O -2.15 -0.55 -0.73; O -0.22 -2.42 -0.24; O -1.60 1.91 0.15; O 2.03 1.62 0.26; Al 2.86 0.07 -0.49; Al -2.93 0.61 0.61; Al -2.02 -2.32 -0.60; Al -1.24 2.18 1.92; Al 1.73 2.33 -1.48; O 0.49 2.52 2.10; Al 0.39 -3.08 1.31; Al -1.25 -0.90 3.09; Al -1.59 2.72 -1.40; O 0.10 3.03 -1.66; Al 1.37 -0.40 -3.25; O -0.23 -2.31 2.74"}, "highest_top": {"distance_from_the_lowest_site_Å": 3.2, "film's_bonds_changed_since_then": {"broken": {"Al–O": 6}, "made": {"Al–O": 5}}, "neighbours_Å": "O 2.10, O 2.16, O 2.17, O 2.18, O 2.23, O 2.44", "guest's_Bader_charge_e": 2.19, "cell's_moment_μB": 0, "film's_strain_energy_eV": 6.12, "atoms_within_3.6_Å_of_the_guest_xyz": "O -0.14 1.76 1.13; O -0.74 1.07 -1.73; O 0.17 -1.78 -1.22; O 1.50 -1.00 1.23; O -2.21 0.14 0.28; O 2.04 1.32 -0.23; Al -1.84 1.49 1.52; Al 1.82 -2.15 -0.17; Al 2.35 0.71 1.52; Al -2.45 0.76 -1.41; Al 1.05 2.83 0.17; Hf -0.10 -0.32 -3.12; O 2.91 -1.32 -1.27; O -2.16 -2.04 1.95; O -1.76 0.66 3.02"}, "hops": [{"top_eV": 3.48, "neighbours_at_the_top_Å": "O 2.10, O 2.16, O 2.17, O 2.18, O 2.23, O 2.44", "next_site_eV": 2.21, "neighbours_there_Å": "O 2.12, O 2.15, O 2.16, O 2.26, O 2.37, O 2.47, O 2.65, O 2.74", "guest_moves_Å": 4.0, "film's_largest_move_Å": 1.2, "lesser_sites_passed": 1}, {"top_eV": 3.15, "neighbours_at_the_top_Å": "O 2.06, O 2.16, O 2.17, O 2.23, O 2.24, O 3.01", "next_site_eV": 1.87, "neighbours_there_Å": "O 2.05, O 2.10, O 2.23, O 2.23, O 2.36, O 2.70", "guest_moves_Å": 1.9, "film's_largest_move_Å": 1.1, "lesser_sites_passed": 1}, {"top_eV": 2.84, "neighbours_at_the_top_Å": "O 2.11, O 2.18, O 2.19, O 2.21, O 2.31, O 2.52", "next_site_eV": 2.28, "neighbours_there_Å": "O 2.08, O 2.17, O 2.27, O 2.29, O 2.32, O 2.53, O 2.58", "guest_moves_Å": 2.0, "film's_largest_move_Å": 1.5, "lesser_sites_passed": 3}, {"top_eV": 2.7, "neighbours_at_the_top_Å": "O 2.07, O 2.23, O 2.25, O 2.31, O 2.31, O 2.45, O 2.88", "next_site_eV": 1.64, "neighbours_there_Å": "O 2.08, O 2.20, O 2.28, O 2.34, O 2.44, O 2.62, O 2.62, O 2.79", "guest_moves_Å": 1.2, "film's_largest_move_Å": 1.0, "lesser_sites_passed": 2}, {"top_eV": 2.85, "neighbours_at_the_top_Å": "O 2.10, O 2.12, O 2.12, O 2.20, O 2.93, O 2.94", "next_site_eV": 0.58, "neighbours_there_Å": "O 2.11, O 2.37, O 2.38, O 2.41, O 2.43, O 2.43, O 2.57, O 2.61, O 3.03", "guest_moves_Å": 3.4, "film's_largest_move_Å": 0.5}, {"top_eV": 2.44, "neighbours_at_the_top_Å": "O 2.06, O 2.11, O 2.18, O 2.25, O 2.64, O 3.13", "next_site_eV": 1.07, "neighbours_there_Å": "O 2.22, O 2.25, O 2.29, O 2.33, O 2.34, O 2.35, O 2.54, O 2.79", "guest_moves_Å": 2.6, "film's_largest_move_Å": 0.5}], "film's_bonds_changed_at_the_end": {"broken": {"Al–O": 7, "Hf–O": 1}, "made": {"Al–O": 4, "Hf–O": 4}}, "lasting_change_in_the_film_eV": -0.12}}, "cell 2": {"search": "7 paths that a learned potential proposed, 389 pulls and 13 bands met 205 sites and 53 converged saddles, in 18,352 force calls, of which the last 4,047 gained little or nothing.", "barrier_eV": {"r²SCAN": 4.25, "r²SCAN+rVV10": 4.24, "PBEsol": 3.97, "HSE06": 4.33, "DD-PBE0": 4.4}, "r²SCAN": {"lowest_site": {"film's_bonds_changed": {"broken": {"Al–O": 6, "Hf–O": 5}, "made": {"Al–O": 7, "Hf–O": 3}}, "neighbours_Å": "O 2.10, O 2.25, O 2.28, O 2.32, O 2.33, O 2.56, O 2.87", "guest's_Bader_charge_e": 2.23, "cell's_moment_μB": 0, "film's_strain_energy_eV": 4.19, "atoms_within_3.6_Å_of_the_guest_xyz": "O 1.80 0.35 1.01; O -0.74 0.96 -1.90; O -1.23 -0.21 1.91; O -1.02 -2.08 0.10; O 1.47 -1.65 -0.76; O -1.26 2.17 0.52; O 2.11 0.32 -1.91; Al 1.16 -1.17 -2.49; Al -1.88 2.11 -1.20; Al -1.93 1.39 1.95; Al -2.19 -1.80 1.45; O 0.81 -1.81 2.57; Hf 1.18 -2.94 0.85; Hf 3.38 -0.13 -0.28"}, "highest_top": {"distance_from_the_lowest_site_Å": 6.3, "film's_bonds_changed_since_then": {"broken": {"Al–O": 6, "Hf–O": 5}, "made": {"Al–O": 8, "Hf–O": 4}}, "neighbours_Å": "O 2.14, O 2.21, O 2.33, O 2.35, O 2.36, O 2.44, O 2.87", "guest's_Bader_charge_e": 2.23, "cell's_moment_μB": 0, "film's_strain_energy_eV": 6.83, "atoms_within_3.6_Å_of_the_guest_xyz": "O 1.54 -0.23 -1.47; O -1.80 -0.22 1.27; O 1.05 -0.98 1.83; O -1.47 -0.38 -1.79; O -0.85 1.94 -1.03; O 0.47 1.44 1.92; Al -0.48 0.03 2.66; O 1.84 2.18 -0.28; Hf 1.24 1.63 -2.23; Hf -2.71 1.08 -1.14; Al 2.30 1.72 1.49; O 1.70 -2.82 -0.44; Al 2.62 -1.63 -1.40; Al 1.52 -2.86 1.49"}, "hops": [{"top_eV": 4.13, "neighbours_at_the_top_Å": "O 2.13, O 2.14, O 2.16, O 2.17, O 2.53", "next_site_eV": 1.02, "neighbours_there_Å": "O 2.22, O 2.23, O 2.38, O 2.40, O 2.42, O 2.43, O 2.57, O 2.93, O 3.00", "guest_moves_Å": 5.8, "film's_largest_move_Å": 1.3, "lesser_sites_passed": 2}, {"top_eV": 4.25, "neighbours_at_the_top_Å": "O 2.14, O 2.21, O 2.33, O 2.35, O 2.36, O 2.44, O 2.87", "next_site_eV": 1.69, "neighbours_there_Å": "O 2.21, O 2.33, O 2.34, O 2.35, O 2.41, O 2.48, O 2.53, O 2.54", "guest_moves_Å": 5.1, "film's_largest_move_Å": 1.4, "lesser_sites_passed": 9}, {"top_eV": 3.16, "neighbours_at_the_top_Å": "O 2.17, O 2.20, O 2.27, O 2.33, O 2.40, O 2.84, O 2.92", "next_site_eV": 0.37, "neighbours_there_Å": "O 2.15, O 2.25, O 2.29, O 2.38, O 2.44, O 2.52, O 2.60, O 2.93", "guest_moves_Å": 2.0, "film's_largest_move_Å": 1.7, "lesser_sites_passed": 5}, {"top_eV": 1.53, "neighbours_at_the_top_Å": "O 2.13, O 2.23, O 2.31, O 2.37, O 2.42, O 2.53, O 2.57, O 2.71", "next_site_eV": 0.6, "neighbours_there_Å": "O 2.19, O 2.21, O 2.25, O 2.34, O 2.40, O 2.56, O 2.56, O 2.84", "guest_moves_Å": 0.6, "film's_largest_move_Å": 1.5, "lesser_sites_passed": 2}, {"top_eV": 4.15, "neighbours_at_the_top_Å": "O 2.12, O 2.19, O 2.21, O 2.24, O 2.44, O 2.89, O 2.90", "next_site_eV": 0.51, "neighbours_there_Å": "O 2.18, O 2.26, O 2.28, O 2.42, O 2.45, O 2.51, O 2.57, O 2.90, O 3.14", "guest_moves_Å": 2.8, "film's_largest_move_Å": 3.2, "lesser_sites_passed": 1}, {"top_eV": 2.46, "top_is": "the highest point of a pull or a band, as no saddle converged", "neighbours_at_the_top_Å": "O 2.08, O 2.19, O 2.32, O 2.42, O 2.44, O 2.70, O 2.85", "next_site_eV": 1.86, "neighbours_there_Å": "O 2.12, O 2.13, O 2.38, O 2.45, O 2.47, O 2.58, O 2.63, O 3.00", "guest_moves_Å": 2.3, "film's_largest_move_Å": 0.9}], "film's_bonds_changed_at_the_end": {"broken": {"Al–O": 13, "Hf–O": 10}, "made": {"Al–O": 11, "Hf–O": 14}}, "lasting_change_in_the_film_eV": 1.97}}}, "doubts": ["Some of these results are doubtful; see the notes after them."], "notes_on_the_results": {"doubts": ["In cell 2 the guest leaves the film damaged, so a lower way probably exists, which may be a collective one."]}, "run_times": ["further relaxations at one charge, in r²SCAN at the searches' cutoff, in our DFT code, 2 runs (113 atoms): 68 to 85 s each on one H100.", "a stretch of the search for hops, in r²SCAN at the searches' cutoff, in our DFT code, 5 runs (113 atoms): 340 to 1,552 s each on one H100.", "searches for saddles and their ends with a learned potential, and not DFT, 4 runs (113 atoms): 619 to 826 s each on one shared H100.", "saddles from proposed paths, in r²SCAN at the searches' cutoff, in our DFT code, 2 runs (113 atoms): 85 to 181 s each on one H100.", "bands that could complete a lower chain, in r²SCAN at the searches' cutoff, in our DFT code, 2 runs (113 atoms): 31 to 53 s each on one H100.", "single points in r²SCAN, with the search for lower states, in our DFT code, 8 runs (112 to 113 atoms): 159 to 650 s each on 8 vCPUs (AMD EPYC 9755).", "single points in r²SCAN, then r²SCAN+rVV10, then PBEsol, with the search for lower states, in our DFT code, 5 runs (113 atoms): 168 to 239 s each on 8 vCPUs (AMD EPYC 9755).", "single points in HSE06, then DD-PBE0, with the search for lower states, in our DFT code, 5 runs (113 atoms): 17 to 21 s each on one H100.", "relaxations of the film with the guest taken out, in r²SCAN at the searches' cutoff, in our DFT code, 2 runs (112 atoms): 368 to 377 s each on 4 vCPUs (AMD EPYC 9755)."]}